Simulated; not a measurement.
{"formula": "BiSeI", "space_group": "P2_1/m", "property": "spin–orbit splittings at the band edges", "method": {"name": "r²SCAN with spin–orbit coupling", "program": "dft", "known_error": "In our tests on 11 semiconductors with no atom heavier than tellurium, r²SCAN's split-off energies were typically 5% under the measured ones (in Carrier and Wei, arXiv:cond-mat/0403409), while its gaps are usually too narrow, and its spin splittings have had only one test against measurement (Sakano et al., arXiv:1205.3005)."}, "notes": ["The bands, and so the gap, were made self-consistent with spin–orbit coupling, with no atom moved.", "The crystal has an inversion, which with time reversal keeps every level twofold, so no band's spins are split.", "Coordinates of k are in the reciprocal axes of the conventional cell.", "The remaining notes are on the crystal's structure and ground state.", "Without spin–orbit coupling, the gap in r²SCAN+rVV10 of a compound of Pb, Bi or Po can be far wider than the real one, as it is in PbTe and Bi₂Te₃.", "With spin–orbit coupling a gap in r²SCAN+rVV10 is usually too narrow, so it needn't be nearer the real one than the gap without."], "structure": {"cell": {"a": 7.513, "b": 4.218, "c": 6.795, "beta": 92.44}, "sites": [["Bi", "2e", 0.2214, 0.25, 0.0178], ["Se", "2e", 0.9223, 0.25, 0.7554], ["I", "2e", 0.6031, 0.25, 0.2804]], "relaxed_in": "r²SCAN+rVV10", "starting_structure": "a calculated one from the Open Quantum Materials Database"}, "values": {"r²SCAN_gap_without_the_coupling_eV": 1.62, "r²SCAN_gap_with_the_coupling_eV": 0.82, "valence_top_at": "near k = (0.42, 0, −0.08)", "conduction_bottom_at": "zone-boundary point k = (0, 0, 0.5)", "valence_spin_splitting_meV": 0, "valence_spin_splitting_coefficient_α_eV_Å": 0, "conduction_spin_splitting_meV": 0, "conduction_spin_splitting_coefficient_α_eV_Å": 0}, "measured": ["Measured on BiSeI (Pnma): optical gap 1.28 eV (optical absorption).", "Measured on BiSeI (Pnma): optical gap 1.3 eV (light polarised E parallel to c).", "Measured on BiSeI (Pnma): optical gap 1.32 eV (light polarised E perpendicular to c)."], "ground_state": {"method": "r²SCAN+rVV10", "program": "dft", "energy_above_hull_meV_per_atom": 8, "magnetic_order": "none"}, "notes_on_the_results": {"notes": ["Without the coupling, neither edge is a threefold level that lies clear of the other bands, so no split-off energy is given.", "The remaining notes are on the crystal's structure and ground state.", "The crystal lies 8 meV per atom above another structure of this formula, a measured one (COD 2010577) in space group Pnma."]}, "run_times": {"this_property": ["r²SCAN single point, 2 runs (6 atoms): 9 s (48 k-points) and 18 s (180 k-points) on 4 vCPUs (Intel Xeon).", "r²SCAN single point with band energies, 3 runs (6 atoms, 48 k-points): from 12 s (bands at 19 k-points) to 25 s (bands at 115 k-points) on 4 vCPUs (Intel Xeon), summing to 52 s.", "r²SCAN+SOC single point with band energies (6 atoms, 48 k-points, with a search for the band edges over many further k-points): 16 s on 16 vCPUs (Intel Xeon).", "Together these used 9.5 vCPU-minutes."]}}